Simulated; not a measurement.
{"formula": "ZnS", "space_group": "F-43m", "property": "point defect", "of": {"defect": "Eu on Zn's site"}, "method": {"name": "HSE06 supercell at one k-point, with the atoms relaxed from where r²SCAN left them after a search in PBEsol, and corrected for its size", "program": "VASP 6.6.1, with our DFT code for the band gap and the permittivities, and pydefect 0.10.1 for the correction", "known_error": "Levels of a 4f shell weren't checked against measurement, but in r²SCAN Eu's lay 1.1 and 2.9 eV nearer the valence band, in two crystals, than an empirical model of spectra puts them; those tests had no relaxation in the hybrid."}, "notes": ["Charges from +1 to −1 were calculated, in a supercell of 54 atoms whose images lie 11.4 Å apart. There, at one mean-value k-point, away from Γ, VASP relaxed eight defect structures with PBEsol, and then, with r²SCAN, the best at each charge that the defect held. A relaxation stops, often at its first step in the second functional, once it is predicted to gain under 4 meV more in the first or 8 meV in the second, and that gain is counted. One that runs out of steps may have up to 50 meV left. The size correction (after Kumagai and Oba) uses a static permittivity of 8.5.", "Each charge's spin was set by Hund's rule. Only the nearest neighbours are listed, so longer bonds may be left out.", "The remaining notes are on the crystal's structure and ground state.", "The gap in r²SCAN is typically 20 to 30% too narrow, by our tests."], "caution": "Some of these results are doubtful; see the notes after them.", "values": {"host_band_gap_eV": 3.37, "stable_charges": [1, 0], "transition_levels": [{"charges": "+1/0", "above_valence_band_eV": 0.94, "below_conduction_band_eV": 2.43}], "capture_of_a_carrier": {"charge_before": 1, "captures": "electron", "zero_phonon_line_eV": 2.43, "relaxation_energy_eV": 0.36, "mean_phonon_energy_meV": 36, "huang_rhys_factor": 9.9, "classical_barrier_to_nonradiative_capture_eV": 2.97, "emission_peak_if_radiative_eV": 2.07, "emission_width_at_300_K_eV": 0.35}}, "structure": {"cell": {"a": 5.39}, "sites": [["Zn", "4a", 0, 0, 0], ["S", "4c", 0.25, 0.25, 0.25]], "relaxed_in": "r²SCAN", "starting_structure": "a measured one from the Crystallography Open Database"}, "ground_state": {"method": "r²SCAN", "program": "our DFT code", "energy_above_hull_meV_per_atom": 0, "magnetic_order": "none"}, "notes_on_the_results": {"notes": ["VASP then relaxed the perfect cell and two of the defect's structures in HSE06, on the same lattice. The perfect cell's atoms hardly moved. The valence-band top is the perfect cell's highest level, moved by r²SCAN's step from its k-point to the true top, and the gap of 3.4 eV is HSE06's by our DFT code.", "With r²SCAN, VASP also ran the states that are stable or nearly so in a larger supercell, of 128 atoms whose images lie 15.2 Å apart, but not every run there finished and came to rest. So they all keep the first cell's energies.", "As the Fermi level rises through the gap, the defect's charge goes from +1 to 0. (+1/0) lies 0.94 eV above the valence-band top and 2.43 eV below the conduction-band bottom. No negative state was found to be stable in the gap.", "Counting from the valence-band top, the study from r²SCAN's energies, in the same gap, has (+1/0) at 1.11 eV.", "At a charge of +1, with six unpaired electrons and 98% of the atoms' spin on one Eu, it has 4 S at 2.59 to 2.62 Å, where Zn had 4 S at 2.33 Å. At a charge of 0, with seven unpaired electrons and 99% of the atoms' spin on one Eu, it has 4 S at 2.64 to 2.67 Å, where Zn had 4 S at 2.33 Å.", "The defect's own relaxation in HSE06 gained 0.06 eV at +1 and 0.00 eV at 0.", "At a charge of +1 the defect can capture an electron from the conduction-band bottom, which frees 2.43 eV. The atoms then move, by 1.3 amu^½ Å in mass-weighted distance, and give 0.36 eV to phonons, so the emission peaks at 2.07 eV. Of that relaxation, 0.14 eV is the correction for the cell's size, mostly for the ions' polarisation beyond it. The motion and its forces are only those within the cell. By the forces that set off that motion, the phonons' mean energy is 36 meV, and so the Huang–Rhys factor is 9.9. That makes the band 0.27 eV wide at half its height in the cold, and 0.35 eV at 300 K. The two states' parabolas cross 3.0 eV up, which is the classical barrier to capture without light. Any error in HSE06's gap passes into these energies. Stiff modes rule the phonons' mean energy, so the Huang–Rhys factor is a lower bound. This isn't the light of a transition within Eu's own d or f shells, which wasn't calculated. In our one test, HSE06 put the emission of C in GaN 0.6 eV too low.", "Where Eu has a partly filled d or f shell, its levels are less sure, since its starting structures and spins are r²SCAN's, and a hybrid too can misplace such a shell. Spin–orbit coupling is left out, though it is strong in the f shell of Eu.", "HSE06 often makes so wide a gap too narrow, by a few tenths of an eV or, in the widest, by over 2 eV, so levels may lie further from one edge or both than is given, and one just inside the true gap may be missed."]}, "run_times": {"this_property": ["Our DFT code, r²SCAN single point (2 atoms, 6×6×6 k-mesh): 4 s on 4 vCPUs (AMD EPYC).", "Our DFT code, HSE06 single point (2 atoms, 6×6×6 k-mesh): 4 s on 16 vCPUs (AMD EPYC).", "Our DFT code, r²SCAN single point with band energies (2 atoms, 432 k-points, bands at 4 k-points): 3 s on 4 vCPUs (AMD EPYC).", "Our DFT code, r²SCAN DFPT Γ-point phonons, permittivity and Born charges with their ground state (2 atoms, 7×7×7 k-mesh, 7×7×7 k-mesh for the density and further k-points of its own for the field's response): 7 s on 4 vCPUs (AMD EPYC).", "pydefect, finite-size charge corrections, 9 runs: 2 to 3 s each on 4 vCPUs, summing to 20 s.", "Its runs, timed or not, include those on the perfect crystal, and the semilocal search for the defect's structures."]}}